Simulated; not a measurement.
{"formula": "Ti3Ta3B4", "space_group": "Amm2", "property": "electric field gradients and quadrupole couplings", "method": {"name": "r²SCAN", "program": "dft", "known_error": "In our tests on 74 crystals, none a known magnet or with a U, 83 quadrupole couplings lay typically 10% from the measured ones, but small ones can be far off, and in four salts with nearly degenerate d orbitals Fe's Mössbauer splittings were mostly 1.6 to 3 times too large."}, "notes": ["The gradients are for atoms at rest. Vzz is the tensor's principal value of largest size. A coupling is the size of eQVzz/h, for the isotope's tabulated quadrupole moment Q (Stone, IAEA, INDC(NDS)-0833, 2021). A site's number counts its element's sites in the structure's order.", "Spin–orbit coupling is left out, which can move the gradients at and beside Ta. In our tests it moved some heavy elements' by next to nothing, and Bi's in Bi₂Se₃ by over half."], "caution": "Some of these results are doubtful; see the notes after them.", "structure": {"cell": {"a": 3.233, "b": 8.587, "c": 8.68}, "sites": [["Ti", "2a", 0, 0, 0], ["Ti", "4e", 0.5, 0.2482, 0.0718], ["Ta", "2a", 0, 0, 0.643], ["Ta", "4d", 0, 0.18, 0.3222], ["B", "2b", 0.5, 0, 0.2158], ["B", "2b", 0.5, 0, 0.4303], ["B", "4e", 0.5, 0.1059, 0.8214]], "relaxed_in": "r²SCAN", "starting_structure": "a calculated one from the Alexandria database"}, "values": {"sites": {"Ti1": {"Vzz_1e21_V_per_m2": 1.14, "asymmetry": 0.92, "isotope": "49Ti", "quadrupole_coupling_size_MHz": 6.8, "highest_NQR_line_MHz": 1.32}, "Ti2": {"Vzz_1e21_V_per_m2": 2.34, "asymmetry": 0.86, "isotope": "49Ti", "quadrupole_coupling_size_MHz": 14.0, "highest_NQR_line_MHz": 2.76}, "Ta1": {"Vzz_1e21_V_per_m2": 9.62, "asymmetry": 0.46, "isotope": "181Ta", "quadrupole_coupling_size_MHz": 737, "highest_NQR_line_MHz": 155}, "Ta2": {"Vzz_1e21_V_per_m2": 13.5, "asymmetry": 0.64, "isotope": "181Ta", "quadrupole_coupling_size_MHz": 1036, "highest_NQR_line_MHz": 212}, "B1": {"Vzz_1e21_V_per_m2": -0.23, "asymmetry": 0.38, "Vzz_axis": "along b", "isotope": "11B", "quadrupole_coupling_size_MHz": 0.222, "highest_NQR_line_MHz": 0.114}, "B2": {"Vzz_1e21_V_per_m2": -0.13, "asymmetry": 0.42, "Vzz_axis": "along b", "isotope": "11B", "quadrupole_coupling_size_MHz": 0.125, "highest_NQR_line_MHz": 0.064}, "B3": {"Vzz_1e21_V_per_m2": -0.17, "asymmetry": 0.35, "Vzz_axis": "at 38° to its shortest bond (to B)", "isotope": "11B", "quadrupole_coupling_size_MHz": 0.163, "highest_NQR_line_MHz": 0.083}}}, "ground_state": {"method": "r²SCAN", "program": "dft", "energy_above_hull_meV_per_atom": 27, "magnetic_order": "ferromagnetic", "kind_of_order_is_decided_in_this_method": false}, "notes_on_the_results": {"notes": ["The run for the nuclei lost most of the crystal's weak moments, so its values aren't those of the magnetic state.", "By Löwdin's projections, B1's p orbital along the axis of Vzz holds 0.97 electrons, and the two across it 0.91 each on average; B2's p orbital along the axis of Vzz holds 0.96 electrons, and the two across it 0.90 each on average; B3's p orbital along the axis of Vzz holds 0.94 electrons, and the two across it 0.92 each on average. These counts move charge from anions to cations, so they compare only between sites with like neighbours, and to about 0.03 electron. In our tests an imbalance of under 0.2 electron followed the gradient poorly.", "At Ti1, Ti2, Ta1 and Ta2, a coarser mesh of k-points may change the gradient by up to a quarter, or by 0.04 × 10²¹ V/m² where it is small.", "Where the asymmetry is near 1, Vzz's sign and axis say little.", "The remaining notes are on the crystal's structure and ground state.", "The magnetic order is undecided, since the lowest states are too close to rank with confidence. DFT often gives a metal weak moments that the real one lacks, so this one's may not be real."]}, "run_times": {"this_property": ["r²SCAN single point with electric field gradients, 2 runs (10 atoms, spin-polarised): 1.7 min (1,584 k-points) and 4.0 min (3,328 k-points) on 16 vCPUs (AMD EPYC).", "r²SCAN single point (10 atoms, 704 k-points, spin-polarised): 71 s on 16 vCPUs (AMD EPYC).", "Together these used 1.9 vCPU-hours."]}}